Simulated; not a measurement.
{"material": "amorphous C₅₃Si₄₇ at 2.406 g/cm³", "nominal_atomic_percent": {"C": 53.0, "Si": 47.0}, "how_its_cells_were_made": "Learned potentials (NEPs) cooled 6 melts of about 100 atoms (starting temperature 3300 to 3900 K) at 7.1 to 34 K/ps, at the stated density. Of several coolings of each, the amorphous one of lowest energy was annealed by the learned potential PET-MAD. The amorphous ones were 6 from the NEP fitted to PBEsol. VASP, in r²SCAN+rVV10 without spin, then relaxed each glass's atoms at 0 K. Springs hindered gas molecules from forming while it was hot. The density is an input. So fast a quench leaves far more dangling bonds than a real film has, and the composition may really crystallise or unmix.", "cell": "Number 4 of 6. One cell's values scatter about the glass's.", "atoms_in_the_cell": {"C": 53, "Si": 47}, "structure": {"method": "A learned potential's quench, last relaxed in r²SCAN+rVV10 by our DFT code.", "cubic_cell_side_angstrom": 11.053, "positions_angstrom": {"C": [[1.63, 3.99, 3.87], [2.25, 6.27, 0.12], [8.09, 2.5, 8.07], [4.37, 5.01, 2.02], [7.76, 7.06, 5.32], [9.66, 5.27, 3.64], [10.53, 7.04, 0.41], [2.01, 2.99, 6.39], [8.15, 5.03, 9.9], [3.99, 5.71, 8.66], [1.54, 9.3, 10.1], [8.09, 8.77, 0.41], [3.69, 2.54, 1.45], [4.87, 6.14, 4.82], [9.96, 8.04, 7.35], [0.98, 0.98, 3.92], [6.89, 1.59, 5.03], [8.77, 2.07, 10.84], [9.96, 2.67, 5.52], [0.29, 5.08, 9.65], [6.29, 9.94, 6.2], [0.77, 1.35, 0.49], [3.04, 0.76, 8.55], [4.09, 4.95, 5.02], [7.3, 6.46, 2.51], [6.47, 5.72, 7.65], [9.64, 5.06, 7.06], [9.14, 0.82, 2.92], [4.76, 7.73, 2.06], [7.02, 3.26, 2.17], [10.95, 4.35, 10.72], [5.67, 3.27, 10.09], [5.73, 10.01, 3.59], [2.34, 9.26, 3.93], [4.51, 3.6, 4.51], [5.01, 2.84, 7.4], [1.73, 6.88, 2.99], [6.89, 9.49, 3.08], [7.28, 4.13, 5.39], [9.1, 10.43, 8.8], [8.83, 10.52, 5.59], [3.91, 0.67, 5.41], [10.84, 2.18, 8.67], [2.64, 3.22, 9.62], [7.65, 9.79, 6.24], [8.73, 7.64, 8.38], [1.73, 10.52, 6.44], [0.74, 6.07, 8.91], [0.17, 9.85, 1.66], [9.75, 8.41, 3.21], [4.23, 7.57, 5.06], [1.31, 6.36, 5.89], [0.68, 10.45, 7.28]], "Si": [[5.2, 3.59, 0.95], [6.4, 3.15, 4.07], [5.3, 4.44, 8.45], [10.99, 6.44, 7.09], [10.64, 2.48, 10.53], [3.34, 3.64, 2.95], [9.07, 1.14, 9.03], [9.74, 8.53, 1.29], [0.78, 2.53, 4.88], [7.61, 3.3, 9.81], [8.33, 4.92, 2.17], [5.1, 6.9, 8.05], [2.41, 2.32, 0.26], [8.27, 5.82, 8.3], [11.03, 0.54, 2.49], [8.26, 8.08, 6.63], [4.28, 2.23, 9.08], [9.3, 5.52, 0.08], [6.8, 8.16, 1.68], [9.15, 4.41, 5.29], [2.2, 10.95, 4.68], [2.62, 5.19, 9.66], [4.86, 8.76, 6.59], [4.24, 8.8, 3.49], [0.67, 5.62, 0.95], [0.96, 10.52, 0.23], [9.78, 3.16, 7.42], [9.97, 9.96, 7.18], [8.51, 8.98, 9.68], [6.82, 2.66, 6.66], [1.68, 2.32, 8.2], [1.73, 10.45, 8.76], [1.0, 7.5, 10.34], [8.24, 1.86, 1.6], [0.54, 5.34, 3.24], [3.52, 10.78, 6.98], [3.3, 6.56, 1.63], [5.5, 6.2, 2.92], [2.32, 7.49, 4.79], [8.69, 9.96, 3.66], [8.68, 6.94, 3.79], [6.62, 5.78, 5.78], [3.83, 2.48, 5.94], [8.79, 1.27, 4.85], [0.83, 8.62, 2.94], [2.19, 4.77, 5.56], [5.69, 0.17, 4.99]]}}, "density": {"method": "It's an input.", "g_per_cm3": 2.41}, "pressure": {"method": "The static pressure at that density, in r²SCAN+rVV10 by our DFT code.", "known_error": "It was within 1.5 GPa of VASP's in 19 films. It depends on the quench, and isn't a prediction of a deposited film's stress.", "gpa": -9.6}, "thermal_conductivity": {"method": "Calculated by the harmonic theory of Allen and Feldman, in r²SCAN+rVV10 without spin, by our plane-wave PAW DFT code. That relaxed the cell's atoms again at its volume, to 0.003 eV/Å, and found its force constants by perturbation theory, at 500 eV and the k-point (¼, ¼, ¼). They were interpolated to 4×4×4 wavevectors, with the long-ranged forces of the Born charges. A mode's diffusivity sums its couplings to the others by the heat flux, and we gave that sum's delta function a Gaussian's standard deviation of 1.6 meV, which is four spacings of the lower half of the modes. The modes have Bose–Einstein statistics, and the structure is frozen at every temperature. Anharmonicity, the long free paths of sound waves, any electrons' heat and a film's interfaces are left out.", "known_error": "It failed its check, and can read far too low. For 17 films of silicon nitride, silicon and carbon at room temperature, it gave a median 0.7 of the measured value, and 0.4 to 1.0 for eight in ten. It told them apart no better than one constant does. Hydrogenated silicon came out at a third of the measured value, and a bulk diamond-like carbon at under a tenth. Three carbon films read 0.8 to 1.5 at room temperature, and 0.4 to 0.9 at 100 K.", "cautions": ["Some of these results are doubtful; see the notes after them."], "at_300_k_w_per_m_k": 1.12, "along_x_y_and_z_at_300_k_w_per_m_k": [1.16, 1.16, 1.03], "by_temperature_w_per_m_k": {"100 K": 0.466, "150 K": 0.725, "200 K": 0.906, "250 K": 1.03, "300 K": 1.12, "400 K": 1.22, "500 K": 1.28, "600 K": 1.31}, "notes_on_the_results": {"cautions": ["In this cell, halving or doubling the Gaussian changes the value at 300 K by 10%.", "In this cell, halving or doubling the Gaussian changes the value at 100 K by 22%."]}}, "dielectric_response": {"method": "Perturbation theory in r²SCAN+rVV10 by our DFT code, on a shifted 2×2×2 mesh, with the ions' part from the harmonic modes at Γ. One soft mode can dominate that part in a cell.", "known_error": "These weren't checked against measurements, and defect levels in a quenched cell's gap can inflate them. In 16 cells the electronic constant was a median 7% above that of a method in VASP, and the static one 11%.", "electronic_dielectric_constant": 8.49, "static_dielectric_constant": 13.7, "mean_born_charges_e": {"C": -2.34, "Si": 2.64}}, "notes_on_the_results": {"remarks": ["The cells that count have small voids, as 2% of their volume lies over 2.5 Å from any atom."]}, "run_times": ["r²SCAN+rVV10 relaxation, perturbation theory with a field and Allen–Feldman sums in our DFT code (100 atoms): 576 s on 16 vCPUs (AMD EPYC)."]}